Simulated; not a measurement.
{"formula": "MgAmSi2O6", "space_group": "C2/c", "property": "effective masses", "method": {"name": "r²SCAN without spin–orbit coupling or phonons, as the bare bands' conductivity masses, averaged over each edge's carriers at 300 K", "program": "The DFT code and BoltzTraP2 26.3.1"}, "notes": ["A carrier's mass is the harmonic mean over directions.", "The distance to the next band is the least at one k-point, among the states within 0.1 eV of the edge.", "The moments are held in their order, which a real crystal may have lost at 300 K. Another order, even of nearly the same energy, can halve or double a heavy mass.", "Values are capped at 50 mₑ. A heavier mass is only rough, and the interpolation's noise can make it far too light.", "In reality an actinide's 5f bands are much changed by spin–orbit coupling and by correlation, which are left out, so the figures for any edge that is made of them are only a rough guide.", "The remaining notes are on the crystal's structure and ground state.", "Nearly all the compounds of Am from which the hull is built are copies of like elements' compounds, so a missing competing phase is likelier than usual.", "A partly filled 5f shell has several states in r²SCAN, and a calculation can end in one that is up to 0.1 eV per atom above the lowest, with another gap and another ranking of the magnetic orders. In our tests against measurement, r²SCAN bound trivalent americium too weakly, by about 0.8 eV for each Am atom, and tetravalent by 0.4. So it can make americium divalent where it really isn't.", "The ground state's moments on americium are the spins alone, without the orbital moments that spin–orbit coupling brings. In trivalent americium, the usual kind, the orbital moment cancels the spin, so americium may really have no moment.", "r²SCAN puts the filled 5f levels of americium too high and the empty ones too low, so the real gap may be much wider than r²SCAN's, as it was by 1.5 to 2 eV in our tests of three dioxides.", "The ground state's band edges weren't searched for again with spin–orbit coupling, so its gap with that may be too wide. The ground state's two gaps alone don't show whether spin–orbit coupling has inverted the bands.", "With spin–orbit coupling a gap in r²SCAN is usually too narrow, unless the bands are inverted, so it needn't be nearer the real one than the gap without.", "r²SCAN can choose the wrong magnetic order, or give one to a crystal that really has none."], "caution": "Some of these results are doubtful; see the notes after them.", "values": {"electron_mass_mₑ": 0.41, "electron_masses_by_direction_mₑ": {"at 15° from [10−1]": 0.38, "at 19° from [101]": 0.42, "along b": 0.44}, "electron_density_of_states_mass_mₑ": 0.41, "effective_density_of_conduction_states_at_300_K_per_cm3": 6.5e+18, "distance_to_the_next_conduction_band_of_its_spin_eV": 1.36, "hole_mass_mₑ": "over 50", "hole_masses_by_direction_mₑ": {"at 16° from [101]": 44, "at 18° from [10−1]": "over 50", "along b": "over 50"}, "hole_density_of_states_mass_mₑ": 30, "effective_density_of_valence_states_at_300_K_per_cm3": 4.1e+21, "distance_to_the_next_valence_band_of_its_spin_eV": 0.0}, "structure": {"cell": {"a": 9.877, "b": 9.21, "c": 5.312, "beta": 104.71}, "sites": [["Mg", "4e", 0, 0.0927, 0.25], ["Am", "4e", 0, 0.6934, 0.25], ["Si", "8f", 0.2191, 0.4087, 0.2887], ["O", "8f", 0.1133, 0.0792, 0.6346], ["O", "8f", 0.1456, 0.2551, 0.2125], ["O", "8f", 0.1576, 0.4861, 0.5224]], "relaxed_in": "r²SCAN", "starting_structure": "a guess, made by putting other elements into another crystal's structure, with its cell estimated from like compounds, by learned potentials and a fit to DFT's volumes"}, "ground_state": {"method": "r²SCAN", "program": "dft", "energy_above_hull_meV_per_atom": 28, "magnetic_order": "antiferromagnetic", "kind_of_order_is_decided_in_this_method": false}, "notes_on_the_results": {"notes": ["Spin–orbit coupling, which is left out, takes much of r²SCAN's gap, so the real masses may be far from these, and even several times lighter.", "Holes: 43.9 mₑ at 16° from [101], 140 at 18° from [10−1] and 12000 along b, with a harmonic mean of 99. Their density-of-states mass, with all bands and valleys, is 29.7 mₑ. At the edge's own wavevector, the next band of its spin lies 0.05 eV lower. Among the states within 0.1 eV of the edge, that vertical distance falls to zero.", "The gap of these bands, 0.63 eV, is well under HSE06's, 1.97, so their edges may be other states than the real ones, or have other shapes.", "The magnetic cell is twice as large as the crystal's primitive cell. That folds the bands, so the next band can be the same one, brought from another wavevector.", "The interpolation failed our checks on a uniform k-mesh of 126 points, so these masses are from one of 330, with any finer points near the band edges.", "The remaining notes are on the crystal's structure and ground state.", "The magnetic order is undecided, since the lowest states are too close to rank with confidence.", "The gap depends on the order: in r²SCAN and on the same k-points, another state, with a net moment of 7.0 μB per formula unit, has a gap that is 0.16 eV narrower."], "on_the_method": {"known_error": "We have no test on magnets or on bands as narrow as its holes', whose masses depend strongly on the functional, and whose real carriers often hop as small polarons."}}, "run_times": {"this_property": ["r²SCAN single point with band energies, 13 runs (40 atoms, 90 k-points, spin-polarised): from 1.8 min (bands at 1 k-point) to 15 min (bands at 322 k-points) on 16 vCPUs (Intel Xeon), summing to 84 min.", "BoltzTraP2, band interpolation and Boltzmann transport (40 atoms, 30 bands, 225 irreducible k-points): 22 s on 4 vCPUs (AMD EPYC).", "BoltzTraP2, band interpolation and Boltzmann transport (40 atoms, 30 bands, 801 irreducible k-points): 66 s on 32 vCPUs (Intel Xeon).", "Together these used 23 vCPU-hours."]}}